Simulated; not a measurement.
{"formula": "C4H11NO3S", "space_group": "P2_1/c", "property": "band gap", "method": {"name": "HSE06, without phonons or spin–orbit coupling, but for the values that name the coupling", "program": "dft", "known_error": "In our tests on crystals of molecules or rare-gas atoms, HSE06's gap was 2 to 4.6 eV narrower than our G₀W₀'s and 3.8 narrower than one measured band gap, though 0.3 above one edge of absorption."}, "notes": ["Coordinates of k are in the reciprocal axes of the conventional cell."], "structure": {"cell": {"a": 5.234, "b": 14.609, "c": 8.641, "beta": 90.48}, "sites": [["C", "4e", 0.1589, 0.1214, 0.1517], ["C", "4e", 0.179, 0.5078, 0.8364], ["C", "4e", 0.282, 0.029, 0.1839], ["C", "4e", 0.2994, 0.5965, 0.891], ["H", "4e", 0.0282, 0.0169, 0.6734], ["H", "4e", 0.0449, 0.615, 0.3754], ["H", "4e", 0.034, 0.6765, 0.7721], ["H", "4e", 0.1803, 0.1665, 0.2522], ["H", "4e", 0.2116, 0.0438, 0.4262], ["H", "4e", 0.2338, 0.6145, 1.0066], ["H", "4e", 0.2433, 0.5184, 0.5885], ["H", "4e", 0.2905, 0.7342, 0.8432], ["H", "4e", 0.3111, 0.6703, 0.6816], ["H", "4e", 0.4897, 0.0365, 0.1921], ["H", "4e", 0.5074, 0.5931, 0.8922], ["O", "4e", 0.1722, 0.2271, 0.4964], ["O", "4e", 0.2411, 0.1309, 0.8523], ["O", "4e", 0.4285, 0.6867, 0.4754], ["N", "4e", 0.2287, 0.6748, 0.7893], ["S", "4e", 0.2922, 0.1827, -0.0054]], "relaxed_in": "r²SCAN+rVV10", "starting_structure": "a measured one from the Crystallography Open Database"}, "values": {"band_gap_eV": 7.51, "gap_type": "indirect", "valence_top_at": "zone-boundary point k = (0.5, 0, 0)", "conduction_bottom_at": "Γ", "least_direct_gap_eV": 7.57, "least_direct_gap_at": "Γ", "band_gap_with_spin_orbit_eV": 7.51}, "ground_state": {"method": "r²SCAN+rVV10", "program": "dft", "energy_above_hull_meV_per_atom": 95, "band_gap_eV": 6.24, "magnetic_order": "none"}, "notes_on_the_results": {"notes": ["Spin–orbit coupling doesn't change the gap in r²SCAN on this structure, and so is taken not to change HSE06's."]}, "run_times": {"this_property": ["HSE06 single point with band energies (80 atoms, 12 k-points, bands at 6 k-points): 34 s on 32 vCPUs (Intel Xeon).", "r²SCAN single point, 2 runs (80 atoms): 5 s (16 k-points) and 9 s (60 k-points) on 16 vCPUs (AMD EPYC).", "r²SCAN single point with band energies, 2 runs (80 atoms, 16 k-points): 6 s (bands at 10 k-points) and 15 s (bands at 50 k-points) on 16 vCPUs (AMD EPYC).", "r²SCAN+SOC single point with band energies (80 atoms, 16 k-points, with a search for the band edges over many further k-points): 43 s on 16 vCPUs (Intel Xeon).", "Together these used 39 vCPU-minutes.", "Of these, the runs added for a study of the band edges with spin–orbit coupling (methods run: r²SCAN, r²SCAN+SOC) used 21 vCPU-minutes.", "A calculation may also rest on runs that weren't added for it."]}}